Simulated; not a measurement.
{"formula": "Tl3CdPu2S6", "space_group": "C2/m", "property": "Bader charges", "method": {"name": "r²SCAN+rVV10, with Bader's analysis of the density", "program": "our DFT code", "known_error": "In our tests on over 100 crystals, our DFT code's and VASP's mean charges of an element differed by 0.01 e in the median, and by about 0.3 e at most, in perchlorates, where our DFT code's match a calculation with all the electrons."}, "notes": ["A Bader charge is not an oxidation state: in a salt it's usually smaller, and in an alloy it also counts how the atoms share the space.", "Our own script averages the atoms' charges, and gives any maximum of the density on a bond between two like atoms of a non-metal or metalloid to those atoms.", "The values leave out spin–orbit coupling.", "The remaining notes are on the crystal's structure and ground state.", "A partly filled 5f shell has several states in r²SCAN, and a calculation can end in one that is up to 0.1 eV per atom above the lowest, with another gap and another ranking of the magnetic orders.", "r²SCAN puts the filled 5f levels of plutonium too high and the empty ones too low, so the real gap may be much wider than r²SCAN's.", "The ground state's band edges weren't searched for again with spin–orbit coupling, so its gap with that may be too wide. The ground state's two gaps alone don't show whether spin–orbit coupling has inverted the bands.", "r²SCAN+rVV10 can choose the wrong magnetic order, or give one to a crystal that really has none."], "caution": "The crystal's structure or ground state is in some doubt; see the notes after the results.", "structure": {"cell": {"a": 6.943, "b": 11.966, "c": 7.765, "beta": 106.98}, "sites": [["Tl", "2a", 0, 0, 0], ["Tl", "4g", 0, 0.3361, 0], ["Cd", "2d", 0, 0.5, 0.5], ["Pu", "4h", 0, 0.1673, 0.5], ["S", "4i", 0.23, 0, 0.6971], ["S", "8j", 0.2367, 0.331, 0.7037]], "relaxed_in": "r²SCAN+rVV10", "starting_structure": "a calculated one from the Alexandria database"}, "values": {"mean_charges_e": {"Tl": 0.6, "Cd": 1.01, "Pu": 1.9, "S": -1.1}, "mean_basin_volumes_Å3": {"Tl": 29.3, "Cd": 17.4, "Pu": 19.4, "S": 27.4}}, "ground_state": {"method": "r²SCAN+rVV10", "program": "our DFT code", "energy_above_hull_meV_per_atom": 22, "magnetic_order": "antiferromagnetic"}, "notes_on_the_results": {"notes": ["The remaining notes are on the crystal's structure and ground state.", "The ground state's moments on plutonium are the spins alone, without the orbital moments that spin–orbit coupling brings. The real moments on plutonium, and their order, may be quite different, or they may vanish.", "In its magnetic order, a distortion shifts atoms by up to 0.04 Å, which is averaged out in the structure that is given."]}, "run_times": {"this_property": ["Our DFT code, r²SCAN+rVV10 single point with Bader charges (48 atoms, 80 k-points, spin-polarised): 14 min on 16 vCPUs (Intel Xeon)."]}}